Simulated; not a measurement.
{"formula": "Ba2SbI", "space_group": "R-3m", "property": "Bader charges", "method": {"name": "r²SCAN+rVV10, with Bader's analysis of the density", "program": "our DFT code", "known_error": "In our tests on over 100 crystals, our DFT code's and VASP's mean charges of an element differed by 0.01 e in the median, and by about 0.3 e at most, in perchlorates, where our DFT code's match a calculation with all the electrons."}, "notes": ["A Bader charge is not an oxidation state: in a salt it's usually smaller, and in an alloy it also counts how the atoms share the space.", "Our own script averages the atoms' charges, and gives any maximum of the density on a bond between two like atoms of a non-metal or metalloid to those atoms.", "The values leave out spin–orbit coupling.", "The remaining notes are on the crystal's structure and ground state.", "Without spin–orbit coupling, a narrow gap in r²SCAN+rVV10 of a compound of Sb, Te, Hg or Tl can be too wide as well as too narrow.", "With spin–orbit coupling a gap in r²SCAN+rVV10 is usually too narrow, so it needn't be nearer the real one than the gap without."], "values": {"mean_charges_e": {"Ba": 1.35, "Sb": -1.85, "I": -0.84}, "mean_basin_volumes_Å3": {"Ba": 31.5, "Sb": 59.9, "I": 57.9}}, "structure": {"cell": {"a": 5.051, "c": 24.539}, "sites": [["Ba", "6c", 0, 0, 0.2603], ["Sb", "3a", 0, 0, 0], ["I", "3b", 0, 0, 0.5]], "relaxed_in": "r²SCAN+rVV10", "starting_structure": "a calculated one, made by putting other elements into a structure from the Materials Project or the Crystallography Open Database and relaxing it with the learned potential PET-OMat"}, "ground_state": {"method": "r²SCAN+rVV10", "program": "our DFT code", "energy_above_hull_meV_per_atom": 0, "magnetic_order": "none"}, "run_times": {"this_property": ["Our DFT code, r²SCAN+rVV10 single point with Bader charges (4 atoms, 242 k-points): 14 s on 4 vCPUs (AMD EPYC)."]}}